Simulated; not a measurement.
{"formula": "SrNi4As2", "space_group": "Cmmm", "property": "relaxed structure and formation energy", "method": {"name": "r²SCAN", "program": "dft", "known_error": "On magnetic metals in our tests, it missed measured formation enthalpies by 0.08 eV per atom and volumes by 2% on average. Its competing phases and elements may have used any of our builds. Put on one zero, their energies agreed within 0.13 meV per atom in nine of ten, but about one magnetic run in fifty ended in another state."}, "notes": ["A learned potential took the relaxation's first steps, and DFT finished it. No distortion of lower symmetry was looked for, except any that an order of spins or orbitals brings, so the crystal may be unstable against one.", "The hull is built from a list of measured and predicted phases of these elements, in the same method. Most of those were relaxed by a learned potential and then loosely by DFT, which in a few left the potential's cell as it was.", "In our tests the cohesive energies of 22 transition metals missed by 0.4 eV per atom on average, and a compound carries its elements' errors in proportion.", "The states at the Fermi level are averaged over about 0.1 eV.", "A label such as Ni1 counts that element's sites, in the structure's order."], "caution": "Some of these results are doubtful; see the notes after them.", "values": {"formation_energy_eV_per_atom": -0.464, "energy_above_hull_meV_per_atom": 80, "cohesive_energy_eV_per_atom": 4.2, "band_gap_eV": 0.0, "states_at_fermi_level_per_eV_per_atom": 0.9, "unenhanced_sommerfeld_coefficient_mJ_per_K2_per_mol_of_atoms": 2.12, "density_g_per_cm3": 6.98, "volume_Å3_per_atom": 16.05, "magnetic_order": "ferromagnetic", "kind_of_order_is_decided_in_this_method": true, "net_moment_μB_per_formula_unit": 0.54, "dimensions_of_bonding": 3, "is_polar": false, "nearest_neighbours_Å": {"Ni–As": 2.29, "Sr–As": 3.27}, "neighbours": {"Sr": "8 As at 3.27 Å [SrAs₈ cube]", "Ni1": "2 As at 2.29 Å and 8 Ni (4 at 2.48 and 4 at 2.81 Å)", "Ni2": "3 As (2 at 2.29 and 1 at 2.65 Å) and 8 Ni (2 at 2.48, 2 at 2.50 and 4 at 2.81 Å)", "As": "5 Ni (4 at 2.29 and 1 at 2.65 Å) and 4 Sr at 3.27 Å"}, "shortest_distances_of_other_pairs_Å": {"Sr–Ni": 3.44, "Sr–Sr": 3.96}, "lowest_mixture_of_other_formulas": [{"formula": "SrNi5As3", "space_group": "Cmcm", "share_of_atoms": 0.714, "formation_energy_eV_per_atom": -0.551, "structure_is_from": "the Materials Project"}, {"formula": "Ni", "share_of_atoms": 0.175}, {"formula": "Sr4As3", "space_group": "Pbam", "share_of_atoms": 0.111, "formation_energy_eV_per_atom": -1.353, "structure_is_from": "the Materials Project"}], "energy_above_that_mixture_meV_per_atom": 80}, "structure": {"cell": {"a": 3.977, "b": 14.281, "c": 3.957}, "sites": [["Sr", "2a", 0, 0, 0], ["Ni", "4i", 0, 0.3016, 0], ["Ni", "4j", 0, 0.1971, 0.5], ["As", "4j", 0, 0.3826, 0.5]], "relaxed_in": "r²SCAN", "before_relaxation": {"source": "a calculated one from the Alexandria database", "space_group": "Cmmm", "cell": {"a": 4.033, "b": 14.159, "c": 4.018}, "sites": [["Sr", "2a", 0, 0, 0], ["Ni", "4i", 0, 0.303, 0], ["Ni", "4j", 0, 0.1957, 0.5], ["As", "4j", 0, 0.3847, 0.5]]}}, "notes_on_the_results": {"notes": ["Through its 8 As, Sr shares faces with 4 Sr, edges with 4 Sr and 8 Ni, and corners with 24 Ni. Through its 2 As, Ni1 shares edges with 2 Sr, and corners with 4 Sr and 8 Ni (Ni–As–Ni 60 to 119°). Through its 3 As, Ni2 shares edges with 2 Sr and 2 Ni, and corners with 8 Sr and 8 Ni (Ni–As–Ni 60 to 120°).", "The formation energy is relative to fcc Sr (ferromagnetic in r²SCAN, unlike the real metal; the moments lower that metal by about 8 meV per Sr atom), ferromagnetic fcc Ni and black As (not its usual form).", "Another structure of this formula, one from Alexandria in space group R-3m, lies 37 meV per atom below the crystal. That structure has a formation energy of −0.501 eV per atom and 15.5 Å³ per atom, and is listed with 7 atoms in its primitive cell. On its own mesh of k-points, that structure's gap is zero in r²SCAN.", "DFT often gives a metal weak moments that the real one lacks, so this one's may not be real."]}, "run_times": {"relaxation_and_ground_state": ["The learned potential PET-OMat, first guess at the structure, which DFT may not use (7 atoms): 7 s on 4 vCPUs (AMD EPYC).", "r²SCAN single point, 10 runs: from 10 s (7 atoms, 280 k-points, light settings) to 47 s (14 atoms, 140 k-points, spin-polarised, light settings) on 4 vCPUs (Intel Xeon), summing to 4.4 min.", "r²SCAN single point, 2 runs (spin-polarised): 7 s (14 atoms, 135 k-points, light settings) and 9 s (7 atoms, 800 k-points) on 16 vCPUs (AMD EPYC).", "r²SCAN relaxation (7 atoms, 336 k-points, spin-polarised, 7 steps): 27 s on 16 vCPUs (Intel Xeon).", "r²SCAN single point with band energies (7 atoms, 800 k-points, bands at 330 k-points, spin-polarised): 29 s on 16 vCPUs (Intel Xeon).", "Together these used 37 vCPU-minutes."]}}